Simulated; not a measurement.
{"formula": "Zr2FeAu", "space_group": "P4/mmm", "property": "electric field gradients and quadrupole couplings", "method": {"name": "r²SCAN", "program": "dft", "known_error": "These runs use the DFT code's usual PAW data, as the ground state did."}, "notes": ["The gradients are for atoms at rest. Vzz is the tensor's principal value of largest size. A coupling is the size of eQVzz/h, for the isotope's tabulated quadrupole moment Q (Stone, IAEA, INDC(NDS)-0833, 2021).", "Spin–orbit coupling is left out, which can move the gradients at and beside Au. In our tests it moved some heavy elements' by next to nothing, and Bi's in Bi₂Se₃ by over half.", "The gradients are those of the magnetic state, whose order, uneven filling of the orbitals or slight distortion can give a site a gradient or an asymmetry that the structure's symmetry forbids. Where it makes a site's atoms differ, the largest is given. An NQR line leaves out the hyperfine field of that order, which would split it.", "The remaining notes are on the crystal's structure and ground state.", "r²SCAN puts the magnetic metals Cr, Fe and Co too low in energy beside many of their compounds, so one that has been made can seem unstable, most of all where that element is among its competing phases.", "r²SCAN can give a metal moments that are too large, or that the real one lacks, and can choose the wrong order."], "caution": "Some of these results are doubtful; see the notes after them.", "values": {"sites": {"Zr": {"Vzz_1e21_V_per_m2": 0.7, "asymmetry": 0.0, "isotope": "91Zr", "quadrupole_coupling_size_MHz": 2.96, "highest_NQR_line_MHz": 0.888}, "Fe": {"Vzz_1e21_V_per_m2": 1.83, "asymmetry": 0.0}, "Au": {"Vzz_1e21_V_per_m2": -16.1, "asymmetry": 0.0, "Vzz_axis": "along c", "isotope": "197Au", "quadrupole_coupling_size_MHz": 213, "highest_NQR_line_MHz": 106}}}, "structure": {"cell": {"a": 3.289, "c": 6.801}, "sites": [["Zr", "2g", 0, 0, 0.2279], ["Fe", "1c", 0.5, 0.5, 0], ["Au", "1d", 0.5, 0.5, 0.5]], "relaxed_in": "r²SCAN", "starting_structure": "a calculated one from the Alexandria database"}, "ground_state": {"method": "r²SCAN", "program": "dft", "energy_above_hull_meV_per_atom": 74, "magnetic_order": "antiferromagnetic"}, "notes_on_the_results": {"notes": ["By Löwdin's projections in the DFT code, Au's d orbitals hold 9.55 electrons, and dxy + dx²−y² − (dxz + dyz)/2 − dz² is +0.02, with z along the axis of Vzz. These counts move charge from anions to cations, so they compare only between sites with like neighbours, and to about 0.03 electron. A positive imbalance makes Vzz more positive, but uneven p orbitals, which aren't counted, often outweigh it.", "The gradient at Au is less sure than the known error says. Those of linear gold(I) were 11 to 38% too small, and those of square-planar gold(III) up to 1.9 mm/s off, most of all where the measured one is near zero.", "At Zr and Fe, a coarser mesh of k-points may change the gradient by up to a quarter, or by 0.04 × 10²¹ V/m² where it is small."]}, "run_times": {"this_property": ["r²SCAN single point with electric field gradients (8 atoms, 2,592 k-points, spin-polarised): 52 s on 16 vCPUs (Intel Xeon).", "r²SCAN single point with electric field gradients on a coarser k-mesh as a check (8 atoms, 1,350 k-points, spin-polarised): 3.4 min on 4 vCPUs (Intel Xeon).", "r²SCAN single point (8 atoms, 676 k-points, spin-polarised): 68 s on 4 vCPUs (AMD EPYC).", "Together these used 32 vCPU-minutes."]}}